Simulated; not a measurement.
{"formula": "Nb12Sn3Te", "space_group": "Pmmm", "property": "Mössbauer parameters", "of": {"nucleus": "119Sn"}, "method": {"name": "r²SCAN", "program": "dft", "known_error": "In our tests its isomer shifts missed 27 measured ones by 0.12 mm/s on average, and its splittings were typically a quarter off, and too large for tin(II)."}, "notes": ["The parameters are for atoms at rest. Velocities are for the γ ray of 23.87 keV. The splitting has the sign of eQVzz, for the excited level's tabulated quadrupole moment Q of −132 mb (Stone, IAEA, INDC(NDS)-0833, 2021). A site's number counts its element's sites in the structure's order.", "The isomer shift is against CaSnO₃ or SnO₂, from the density at the nucleus by a straight line that is fitted to the measured shifts of 27 sites. How well it ranks similar crystals hasn't been tested.", "Spin–orbit coupling is left out, which can move the gradients at and beside Sn and Te. In our tests it moved some heavy elements' by next to nothing, and Bi's in Bi₂Se₃ by over half."], "values": {"sites": {"Sn1": {"isomer_shift_mm_per_s": 1.39, "quadrupole_splitting_mm_per_s": 0.03, "Vzz_1e21_V_per_m2": -0.3, "asymmetry": 0.68, "Vzz_axis": "along a"}, "Sn2": {"isomer_shift_mm_per_s": 1.38, "quadrupole_splitting_mm_per_s": 0.02, "Vzz_1e21_V_per_m2": -0.28, "asymmetry": 0.07, "Vzz_axis": "along c"}}, "mean_isomer_shift_mm_per_s": 1.39}, "structure": {"cell": {"a": 5.304, "b": 5.299, "c": 10.563}, "sites": [["Nb", "2i", 0.2553, 0, 0], ["Nb", "2j", 0.2515, 0, 0.5], ["Nb", "2r", 0, 0.5, 0.1231], ["Nb", "2r", 0, 0.5, 0.3764], ["Nb", "4v", 0.5, 0.2507, 0.2511], ["Sn", "1f", 0.5, 0.5, 0], ["Sn", "2q", 0, 0, 0.2495], ["Te", "1h", 0.5, 0.5, 0.5]], "relaxed_in": "r²SCAN", "starting_structure": "a guess, made by putting other elements into another crystal's structure, and relaxing or resizing it with learned potentials"}, "ground_state": {"method": "r²SCAN", "program": "dft", "energy_above_hull_meV_per_atom": 1, "magnetic_order": "none"}, "notes_on_the_results": {"notes": ["By Löwdin's projections, Sn1's valence shell holds 1.18 s and 3.01 p electrons, of which the p orbital along the axis of Vzz holds 1.00 electrons, and the two across it 1.00 each on average; Sn2's valence shell holds 1.18 s and 3.03 p electrons, of which the p orbital along the axis of Vzz holds 1.01 electrons, and the two across it 1.01 each on average. These counts move charge from anions to cations, so they compare only between sites with like neighbours, and to about 0.03 electron. In our tests an imbalance of under 0.2 electron followed the gradient poorly. In a few test crystals an s electron was worth about +3.6 mm/s of shift, and a p electron −0.4."]}, "run_times": {"this_property": ["r²SCAN single point with electric field gradients, 2 runs (16 atoms): 13 s (294 k-points) and 18 s (648 k-points) on 16 vCPUs.", "r²SCAN single point (16 atoms, 294 k-points): 13 s on 16 vCPUs (AMD EPYC).", "Together these used 12 vCPU-minutes."]}}